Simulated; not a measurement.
{"formula": "Sc2MnIr3", "space_group": "P6_3/mmc", "property": "magnetic ground state among collinear orders", "method": {"name": "r²SCAN", "program": "dft", "known_error": "On metals of V to Ni other than oxides and halides in our tests, it told rightly whether a magnet has a net moment or is an antiferromagnet in 82 of 96, made strong magnets' net moments 14% too large on average, and gave moments to 13 of 22 that have no magnetic order. Its competing phases and elements may have used any of our builds. Put on one zero, their energies agreed within 0.13 meV per atom in nine of ten, but about one magnetic run in fifty ended in another state."}, "notes": ["The moments are spins alone, and a site's is that within a sphere whose radius is about 0.4 of its atom's shortest bond.", "The values with spin–orbit coupling rest on a further run, with no atom moved and the spins started along c. All the others leave it out.", "Plain r²SCAN's moments in the antiferromagnetic metals that we tested were about right where the measured ones are large, but 1 to 2 μB too high where those are about 2 μB or less. Plain r²SCAN also gives moments, small or large, to many metals that have no magnetic order."], "caution": "Some of these results are doubtful; see the notes after them.", "structure": {"cell": {"a": 5.317, "c": 7.966}, "sites": [["Sc", "4f", "1/3", "2/3", 0.064], ["Mn", "2a", 0, 0, 0], ["Ir", "6h", 0.8295, 0.659, 0.25]], "relaxed_in": "r²SCAN", "starting_structure": "a calculated one from the Open Quantum Materials Database"}, "values": {"magnetic_order": "antiferromagnetic", "kind_of_order_is_decided_in_this_method": true, "net_moment_μB_per_formula_unit": 0.0, "site_moments_μB": {"Sc": [0.04, -0.04, 0.0], "Mn": [3.21, -3.21], "Ir": [0.09, -0.09, 0.03, -0.03, 0.0]}, "with_spin_orbit": {"sizes_of_spin_moments_μB": {"Mn": 3.2}}, "without_it_on_the_same_k_points": {"sizes_of_spin_moments_μB": {"Mn": 3.21}}, "list_of_orders": [{"order": "the ground state's order (spins opposed in half of the Mn–Mn pairs at 3.99 Å and 2/3 at 5.31 Å)", "energy_meV_per_magnetic_atom": -48}, {"order": "spins opposed in all of the Mn–Mn pairs at 3.99 Å and 2/3 at 5.31 Å", "energy_meV_per_magnetic_atom": -34}, {"order": "spins opposed in half of the Mn–Mn pairs at 3.99 Å and none at 5.31 Å", "energy_meV_per_magnetic_atom": -15.3}, {"order": "spins opposed in none of the Mn–Mn pairs at 3.99 Å and 2/3 at 5.31 Å", "energy_meV_per_magnetic_atom": -12.1}, {"order": "parallel spins", "energy_meV_per_magnetic_atom": 0}]}, "ground_state": {"method": "r²SCAN", "program": "dft", "energy_above_hull_meV_per_atom": 74}, "notes_on_the_results": {"notes": ["By their coarse meshes of k-points, the list's energies can be several meV off.", "Spins are opposed in half of the Mn–Mn pairs at 3.98 Å and in 2/3 at 5.32 Å. The spins form (101) layers 2.0 Å apart, two up and two down.", "This is the lowest state found from six collinear starts. The list's distances and energies, per Mn, are from rougher runs with fewer k-points, on the structure relaxed from parallel spins. With the two compared states relaxed and with the full k-points, this state lies 56 meV per Mn below parallel spins. The list leaves out further states, from +32 up.", "By our own fit to the orders' energies, the couplings compete. So a non-collinear order, which this search leaves out, is likely to be lower.", "In its magnetic order, a distortion shifts atoms by up to 0.02 Å, which is averaged out in the structure that is given."]}}